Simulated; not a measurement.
{"formula": "FrAuThTe3", "space_group": "Cmcm", "property": "Mössbauer parameters", "of": {"nucleus": "197Au"}, "method": {"name": "r²SCAN+rVV10", "program": "dft", "known_error": "Those of linear gold(I) were 11 to 38% too small, and those of square-planar gold(III) up to 1.9 mm/s off, most of all where the measured one is near zero."}, "notes": ["Spin–orbit coupling is left out, which can move the gradients at and beside Au, Th and Te. In our tests it moved some heavy elements' by next to nothing, and Bi's in Bi₂Se₃ by over half.", "The remaining notes are on the crystal's structure and ground state.", "Nearly all the compounds of Fr from which the hull is built are copies of like elements' compounds, so a missing competing phase is likelier than usual.", "The gap in r²SCAN+rVV10 is typically 20 to 30% too narrow, by our tests."], "values": {"sites": {"Au": {"isomer_shift_mm_per_s": null, "quadrupole_splitting_mm_per_s": -0.38, "Vzz_1e21_V_per_m2": -3.6, "asymmetry": 0.01, "Vzz_axis": "along c"}}}, "structure": {"cell": {"a": 4.481, "b": 17.152, "c": 11.588}, "sites": [["Fr", "4c", 0, 0.2517, 0.25], ["Au", "4c", 0, 0.5344, 0.25], ["Th", "4a", 0, 0, 0], ["Te", "4c", 0, 0.9344, 0.25], ["Te", "8f", 0, 0.3758, 0.5513]], "relaxed_in": "r²SCAN+rVV10", "starting_structure": "a guess, made by putting other elements into another crystal's structure, with its cell estimated from like compounds, by learned potentials and a fit to DFT's volumes"}, "ground_state": {"method": "r²SCAN+rVV10", "program": "dft", "energy_above_hull_meV_per_atom": 0, "magnetic_order": "none"}, "notes_on_the_results": {"notes": ["The parameters are for atoms at rest. Velocities are for the γ ray of 77.3 keV. The splitting has the sign of eQVzz, for the ground level's tabulated quadrupole moment Q of +547 mb (Stone, IAEA, INDC(NDS)-0833, 2021).", "At Au the isomer shift comes out as −0.59 mm/s.", "By Löwdin's projections in the DFT code, Au's d orbitals hold 9.75 electrons, and dxy + dx²−y² − (dxz + dyz)/2 − dz² is +0.05, with z along the axis of Vzz. These counts move charge from anions to cations, so they compare only between sites with like neighbours, and to about 0.03 electron. A positive imbalance makes Vzz more positive, but uneven p orbitals, which aren't counted, often outweigh it.", "The isomer shift is against a source in Pt, from the density at the nucleus by a straight line that is fitted to the measured shifts of 12 sites. It misses those by nearly a fifth of their range, so the shift isn't given as a value."]}, "run_times": {"this_property": ["r²SCAN+rVV10 single point with electric field gradients (12 atoms, 120 k-points): 76 s on 4 vCPUs (Intel Xeon).", "r²SCAN+rVV10 single point (12 atoms, 120 k-points): 28 s on 16 vCPUs (Intel Xeon).", "Together these used 13 vCPU-minutes."]}}